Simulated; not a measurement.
{"material": "amorphous SiO₂/largely crystalline HfO₂ with an oxide layer of 75% Ti and 25% Tc", "family": "dipole layers between amorphous silica and largely crystalline hafnia", "design": {"dopant": "Tc", "codopant": "Ti", "share": 75}, "added_cations_1e14_per_cm2": {"Tc": 1.81, "Ti": 5.44}, "method": "Learned potentials made this structure. NEP89 quenched the two films, and PET-MAD relaxed them, and then, with every mass set to 25 u, melted the middle of the stack at 5000 K, held it at 3200 K for 4.5 ps, cooled it to 1400 K in 9 ps and then to 100 K, and relaxed it. r²SCAN at 500 eV (PAW, Γ point, dipole correction) then relaxed it for up to 12 steps, towards 0.12 eV/Å. Atoms tagged 0 stayed where the potentials put them, and those tagged 2 moved as one body. The undoped stacks' and crystalline oxides' values were calculated beforehand in the DFT code, with the same PAW files. A threshold shift is the vacuum step of a blank, which is the same stack with a layer of HfO₂, less this stack's. In trials with Tc alone, no chain of bonds joined the silica to the hafnia in 8 of 11 cells. The shift of such a cell is that of two separate faces with the oxide between them, and not of a bonded gate stack.", "check_against_measurements": "This method missed its check: for six elements, differences between mean shifts were 0.32 V off, where 0.25 was allowed and predicting no change gives 0.44. That supports a large change's direction, and not its size. The other quantities are unchecked. No measured shift was compared for Tc. Measured with Ti alone, in other stacks: about +0.25 V for 1 nm of its oxide (Maeng et al., Applied Physics Letters 96, 082905, 2010).", "limits": "There is no silicon channel, gate metal or fixed charge, and the layer was put at the interface by hand. The potentials have no explicit long-range electrostatics. PET-MAD's energies favour large dipoles more than r²SCAN's do, so it probably exaggerates differences between layers. The slab's free faces can set its gap. The melt's height is fixed by an assumed volume for each oxide, which the added thickness mostly repeats.", "note": "This is one small glass. Its step scatters from glass to glass by 0.6 to 1.2 V, depending on the layer, so only the mean of many is a prediction. A state's shares are as the DFT code divides it among the atoms, and another division would give other shares.", "zero_of_the_shifts": "The blank only adds HfO₂ to HfO₂, which should shift nothing, yet its vacuum step lies 0.26 ± 0.05 V from that of the stack with no layer, for an unknown cause. So the zero of these shifts is unsure by about that much, and those from the blank were mostly more negative than the measured ones.", "threshold_shift_of_all_cells_V": {"mean": -0.349, "standard_error": 0.079, "cells": 114, "mean_from_the_stack_with_no_layer": -0.101}, "r2SCAN": {"vacuum_step_hafnia_less_silica_eV": -1.004, "slab_gap_eV": 0.844, "highest_filled_state_shares": {"Si": 0.0, "O": 0.95, "Hf": 0.04, "Ti": 0.0, "Tc": 0.0}, "lowest_empty_state_shares": {"Si": 0.01, "O": 0.48, "Hf": 0.01, "Ti": 0.01, "Tc": 0.49}, "threshold_shift_V": -0.829, "largest_force_left_eV_per_angstrom": 0.102, "dopants": {"Tc": {"effective_coordination_number": 4.17, "oxygen_bond_angstrom": 1.756, "share_of_its_oxygens_on_Si": 0.33, "share_of_its_oxygens_on_Hf": 0.44}, "Ti": {"effective_coordination_number": 4.37, "oxygen_bond_angstrom": 1.872, "share_of_its_oxygens_on_Si": 0.28, "share_of_its_oxygens_on_Hf": 0.68}}, "Si_O_Si_bridges": 41, "oxygens_on_one_Si": 14, "O_O_bonds": 0}, "structure_from_the_learned_potentials": {"cell_angstrom": [10.5, 10.5, 30.0], "elements": "Si O O O O Si O Si O O O O O O O O Si O O O O Si Si O Si Si Si Si O O O O O O O O O Si O O O Si Si O O O Si O Si Si Si Si O O Si O O O O O O O Si Si O O Si Si O Si O O Hf O O O Hf O O Hf O Hf Hf Hf O O O Hf Hf Hf O O O O O O O O O O O Hf O Hf Hf O O O Hf Hf O Hf O Hf O O O O O Hf Hf O O O O O Hf O O O O Hf Hf O Hf O O O O O O O Hf Hf O O O O O Ti O O Ti O Ti O O Ti O Ti O O O Tc O Tc O O O Ti O", "tags": "111110011001101000000000011101110111111111001001100110110110101100000001212111111121211212121212122122221121111111212222212221112212211122221222111111111111111111111111111", "positions_angstrom": [[9.518, 0.37, 10.892], [5.512, 3.939, 10.992], [8.463, 1.522, 16.337], [2.032, 7.648, 11.545], [4.174, 0.273, 10.372], [8.188, 0.898, 6.894], [1.486, 5.811, 5.245], [3.962, 0.854, 11.85], [0.822, 5.516, 12.483], [5.612, 6.841, 7.241], [10.018, 4.666, 8.504], [8.009, 4.115, 11.645], [8.8, 4.121, 16.69], [2.063, 1.444, 7.865], [8.752, 9.506, 10.406], [3.98, 1.221, 5.916], [5.26, 0.381, 6.487], [0.76, 6.857, 7.56], [5.217, 0.581, 8.087], [10.128, 4.132, 5.998], [8.543, 2.496, 7.22], [6.962, 6.324, 8.04], [1.515, 7.2, 6.154], [6.756, 0.891, 6.082], [4.861, 9.972, 9.196], [1.883, 6.04, 11.378], [8.684, 2.876, 12.479], [5.496, 10.03, 13.978], [9.312, 0.175, 5.919], [4.2, 4.589, 15.947], [6.405, 6.205, 12.087], [3.204, 5.107, 11.467], [3.102, 7.544, 6.368], [0.076, 10.214, 11.933], [2.76, 10.469, 12.479], [5.282, 0.546, 12.729], [6.232, 9.351, 9.801], [0.677, 4.369, 13.62], [1.746, 10.182, 9.857], [10.251, 1.245, 9.672], [6.805, 5.559, 9.498], [4.194, 3.914, 11.913], [1.259, 4.335, 5.958], [4.125, 8.691, 8.502], [1.399, 5.777, 9.862], [7.865, 5.227, 7.174], [2.407, 1.551, 6.234], [9.308, 0.13, 14.319], [10.137, 5.04, 16.542], [0.943, 5.465, 8.381], [9.067, 4.085, 7.253], [7.713, 9.177, 9.198], [3.572, 2.418, 11.775], [0.387, 9.993, 7.784], [8.024, 1.143, 14.854], [7.907, 2.419, 13.854], [1.448, 0.438, 5.538], [8.622, 1.512, 11.589], [1.094, 8.758, 14.514], [7.754, 7.709, 8.473], [10.216, 3.232, 12.931], [8.077, 10.421, 8.239], [6.74, 4.994, 11.033], [3.503, 4.795, 14.501], [0.643, 8.482, 5.601], [5.111, 9.277, 6.162], [0.287, 9.986, 6.161], [4.492, 8.036, 7.046], [2.027, 2.975, 5.501], [0.948, 0.635, 8.785], [1.867, 4.512, 7.461], [2.168, 3.903, 14.11], [8.387, 9.699, 23.217], [5.724, 2.779, 20.383], [4.506, 9.692, 24.703], [4.873, 7.749, 16.356], [10.059, 1.087, 20.525], [8.783, 8.002, 19.074], [6.458, 3.061, 17.274], [2.987, 7.818, 15.674], [6.218, 8.064, 19.438], [7.212, 6.167, 19.527], [0.552, 0.938, 24.314], [1.837, 5.892, 18.78], [7.272, 0.95, 22.934], [8.601, 6.241, 21.085], [4.749, 0.003, 17.368], [5.803, 0.945, 24.327], [5.929, 4.916, 16.799], [3.144, 6.183, 23.223], [5.465, 5.159, 18.712], [1.697, 9.685, 24.741], [2.351, 6.685, 17.031], [4.506, 6.187, 24.704], [3.282, 6.255, 20.837], [1.698, 6.183, 24.742], [3.438, 0.972, 19.453], [6.951, 6.199, 24.755], [1.701, 2.684, 24.74], [8.269, 4.355, 19.197], [4.556, 4.443, 22.739], [0.554, 7.936, 24.318], [4.552, 0.94, 22.742], [0.553, 4.436, 24.317], [2.152, 9.687, 19.43], [6.715, 0.204, 14.81], [4.509, 2.695, 24.696], [0.615, 9.729, 20.81], [7.531, 9.908, 19.467], [4.583, 7.813, 20.671], [7.131, 9.411, 17.511], [10.165, 7.87, 20.577], [1.286, 0.957, 15.215], [9.705, 4.316, 20.613], [9.799, 0.95, 22.73], [1.196, 7.912, 19.182], [9.803, 7.944, 22.734], [4.556, 7.935, 22.745], [9.756, 9.699, 24.688], [5.803, 4.445, 24.329], [8.389, 6.199, 23.223], [0.478, 5.902, 20.341], [7.274, 7.947, 22.937], [6.952, 2.697, 24.749], [6.949, 9.697, 24.746], [5.879, 10.459, 20.328], [4.51, 4.44, 20.499], [3.808, 8.409, 18.859], [2.025, 0.936, 22.926], [9.757, 6.194, 24.696], [7.201, 6.466, 17.398], [8.387, 2.7, 23.218], [3.142, 9.686, 23.224], [8.655, 9.696, 21.086], [8.505, 7.93, 16.976], [6.669, 5.731, 14.738], [9.801, 4.447, 22.733], [2.03, 7.934, 22.933], [7.274, 4.452, 22.938], [2.026, 4.435, 22.928], [3.334, 2.749, 21.164], [9.76, 2.695, 24.69], [5.805, 7.943, 24.332], [3.142, 2.687, 23.219], [8.769, 2.604, 21.214], [3.172, 6.381, 14.317], [9.924, 6.625, 16.729], [8.579, 1.13, 19.037], [5.949, 8.529, 13.428], [5.308, 8.792, 17.743], [4.609, 4.214, 13.448], [2.27, 9.601, 16.858], [4.755, 1.356, 20.768], [4.104, 9.975, 14.843], [1.657, 9.453, 11.484], [10.009, 9.568, 16.694], [0.009, 4.896, 14.974], [8.126, 2.755, 17.714], [0.654, 4.608, 17.733], [3.338, 0.482, 16.406], [8.642, 6.84, 13.021], [2.716, 2.027, 17.219], [0.599, 2.895, 20.155], [7.128, 7.047, 13.695], [2.957, 4.199, 19.101], [0.276, 10.1, 15.236], [0.988, 0.842, 18.946], [5.833, 6.064, 20.988], [3.317, 9.446, 21.134], [2.248, 2.334, 18.986], [7.812, 8.019, 15.075]]}, "structure_after_r2SCAN": {"cell_angstrom": [10.5, 10.5, 30.0], "elements": "Si O O O O Si O Si O O O O O O O O Si O O O O Si Si O Si Si Si Si O O O O O O O O O Si O O O Si Si O O O Si O Si Si Si Si O O Si O O O O O O O Si Si O O Si Si O Si O O Hf O O O Hf O O Hf O Hf Hf Hf O O O Hf Hf Hf O O O O O O O O O O O Hf O Hf Hf O O O Hf Hf O Hf O Hf O O O O O Hf Hf O O O O O Hf O O O O Hf Hf O Hf O O O O O O O Hf Hf O O O O O Ti O O Ti O Ti O O Ti O Ti O O O Tc O Tc O O O Ti O", "tags": "111110011001101000000000011101110111111111001001100110110110101100000001212111111121211212121212122122221121111111212222212221112212211122221222111111111111111111111111111", "positions_angstrom": [[9.472, 0.43, 10.848], [5.428, 4.013, 10.977], [8.452, 1.677, 16.271], [1.889, 7.688, 11.592], [4.15, 0.288, 10.348], [8.188, 0.898, 6.894], [1.486, 5.811, 5.245], [3.887, 0.946, 11.782], [0.72, 5.535, 12.514], [5.612, 6.841, 7.241], [10.018, 4.666, 8.504], [7.93, 4.198, 11.636], [8.218, 4.338, 16.542], [2.063, 1.444, 7.865], [8.754, 9.526, 10.399], [3.98, 1.221, 5.916], [5.26, 0.381, 6.487], [0.76, 6.857, 7.56], [5.217, 0.581, 8.087], [10.128, 4.132, 5.998], [8.543, 2.496, 7.22], [6.962, 6.324, 8.04], [1.515, 7.2, 6.154], [6.756, 0.891, 6.082], [4.861, 9.972, 9.196], [1.776, 6.082, 11.407], [8.626, 2.924, 12.385], [5.38, 10.236, 13.935], [9.312, 0.175, 5.919], [4.188, 4.6, 15.89], [6.296, 6.309, 12.032], [3.128, 5.198, 11.491], [3.102, 7.544, 6.368], [0.025, 10.346, 11.938], [2.72, 10.535, 12.447], [5.214, 0.762, 12.683], [6.233, 9.358, 9.805], [0.563, 4.336, 13.601], [1.725, 10.187, 9.868], [10.242, 1.276, 9.635], [6.769, 5.58, 9.486], [4.094, 3.968, 11.869], [1.259, 4.335, 5.958], [4.125, 8.691, 8.502], [1.342, 5.799, 9.876], [7.865, 5.227, 7.174], [2.407, 1.551, 6.234], [9.238, 0.192, 14.344], [9.684, 5.102, 16.392], [0.943, 5.465, 8.381], [9.067, 4.085, 7.253], [7.712, 9.177, 9.196], [3.441, 2.494, 11.644], [0.387, 9.993, 7.784], [7.964, 1.257, 14.813], [7.868, 2.491, 13.774], [1.448, 0.438, 5.538], [8.521, 1.573, 11.475], [0.981, 8.867, 14.464], [7.754, 7.709, 8.473], [10.184, 3.209, 12.787], [8.077, 10.421, 8.239], [6.657, 5.064, 11.027], [3.413, 4.806, 14.486], [0.643, 8.482, 5.601], [5.111, 9.277, 6.162], [0.287, 9.986, 6.161], [4.492, 8.036, 7.046], [2.027, 2.975, 5.501], [0.948, 0.635, 8.785], [1.867, 4.512, 7.461], [2.052, 3.931, 14.142], [8.049, 9.71, 23.113], [5.419, 2.806, 20.34], [4.169, 9.703, 24.599], [4.59, 7.894, 16.244], [9.776, 1.121, 20.455], [8.518, 8.038, 18.976], [6.244, 2.897, 17.301], [2.714, 7.808, 15.634], [5.94, 8.103, 19.373], [6.909, 6.21, 19.438], [0.215, 0.948, 24.21], [1.482, 5.915, 18.714], [6.934, 0.961, 22.83], [8.283, 6.252, 20.975], [4.485, 0.075, 17.402], [5.466, 0.956, 24.223], [5.958, 4.845, 16.71], [2.806, 6.194, 23.119], [5.298, 5.096, 18.586], [1.36, 9.696, 24.637], [2.062, 6.671, 16.959], [4.169, 6.198, 24.6], [2.97, 6.282, 20.688], [1.361, 6.193, 24.637], [3.167, 0.94, 19.418], [6.614, 6.21, 24.651], [1.364, 2.695, 24.636], [7.992, 4.364, 19.073], [4.219, 4.454, 22.635], [0.217, 7.947, 24.214], [4.215, 0.951, 22.638], [0.216, 4.446, 24.213], [1.848, 9.701, 19.344], [6.644, 0.343, 14.765], [4.172, 2.706, 24.592], [0.311, 9.749, 20.717], [7.23, 9.942, 19.406], [4.271, 7.84, 20.573], [6.859, 9.49, 17.44], [9.867, 7.9, 20.506], [1.087, 1.089, 15.286], [9.406, 4.35, 20.525], [9.462, 0.96, 22.626], [0.876, 7.932, 19.071], [9.466, 7.955, 22.63], [4.219, 7.946, 22.641], [9.419, 9.71, 24.584], [5.466, 4.456, 24.225], [8.052, 6.21, 23.118], [0.191, 5.944, 20.325], [6.937, 7.958, 22.833], [6.615, 2.707, 24.645], [6.612, 9.707, 24.642], [5.588, 10.465, 20.287], [4.222, 4.473, 20.36], [3.523, 8.444, 18.752], [1.688, 0.946, 22.822], [9.42, 6.204, 24.592], [6.928, 6.592, 17.325], [8.05, 2.71, 23.114], [2.805, 9.697, 23.12], [8.357, 9.699, 20.995], [8.252, 8.028, 16.908], [6.456, 5.914, 14.672], [9.464, 4.458, 22.629], [1.692, 7.945, 22.829], [6.936, 4.463, 22.834], [1.688, 4.446, 22.824], [2.988, 2.774, 21.004], [9.422, 2.706, 24.586], [5.468, 7.953, 24.228], [2.804, 2.698, 23.115], [8.471, 2.632, 21.103], [3.041, 6.382, 14.297], [9.568, 6.71, 16.323], [8.307, 1.147, 18.96], [5.74, 8.718, 13.331], [5.038, 8.852, 17.668], [4.493, 4.2, 13.417], [1.996, 9.674, 16.709], [4.467, 1.361, 20.701], [4.013, 10.28, 14.813], [1.578, 9.511, 11.51], [9.84, 9.622, 16.704], [-0.266, 4.669, 14.935], [7.899, 2.763, 17.724], [0.106, 4.772, 17.699], [3.148, 0.604, 16.374], [8.469, 7.056, 13.039], [2.538, 2.086, 17.24], [0.312, 2.94, 20.097], [6.92, 7.233, 13.641], [2.639, 4.252, 18.988], [0.18, 10.162, 15.287], [0.732, 0.896, 18.896], [5.509, 6.081, 20.872], [2.986, 9.432, 21.038], [2.009, 2.366, 19.041], [7.52, 8.229, 15.023]]}, "run_times": ["melt and quench of 2 cells with the learned potential PET-MAD, 64 runs (171 atoms): 2,274 to 5,690 s each on 4 vCPUs (AMD EPYC, Intel Xeon).", "r²SCAN relaxation, 128 runs (171 atoms): 137 to 883 s each on 16 vCPUs (AMD EPYC, Intel Xeon).", "HSE06 single point, 3 runs (171 atoms): 1,009 to 1,162 s each on 16 vCPUs (AMD EPYC)."]}